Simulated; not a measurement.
{"formula": "AgBiOSe", "space_group": "Pca2_1", "property": "refractive index and optical absorption", "method": {"name": "r²SCAN with spin–orbit coupling, by independent particles, with the shift that would give HSE06's gap without the coupling, and without excitons, local fields or phonons", "program": "dft", "known_error": "In our tests it missed 15 measured gaps of compounds of Tl, Pb or Bi by 0.4 eV on average, mostly too low, and eight refractive indices were 4% too high."}, "notes": ["Each transition is smeared by 0.1 eV, which limits how well an onset is placed.", "The remaining notes are on the crystal's structure and ground state.", "r²SCAN puts Cu's and Ag's filled d levels too high, so such a compound's gap is typically 0.6 to 1.1 eV too narrow, and can close.", "With spin–orbit coupling a gap in r²SCAN is usually too narrow, so it needn't be nearer the real one than the gap without."], "values": {"refractive_index_at_long_wavelengths": 3.32, "electronic_permittivity": 11.0, "refractive_index_at_589_nm": 4.25, "refractive_index_at_589_nm_by_polarisation": {"along a": 4.25, "along b": 4.18, "along c": 4.35}, "birefringence_at_long_wavelengths": 0.142, "birefringence_at_589_nm": 0.167, "abbe_number": null, "onset_of_direct_absorption_at_1_per_μm_eV": 1.57, "onset_above_band_gap_eV": 0.41, "onset_of_direct_absorption_at_10_per_μm_eV": 1.9, "direct_absorption_at_589_nm_per_μm": 14, "efficiency_of_an_ideal_solar_cell_0.5_μm_thick_by_direct_absorption_percent": 21.9}, "structure": {"cell": {"a": 5.642, "b": 9.696, "c": 5.618}, "sites": [["Ag", "4a", 0.1831, 0.0144, 0], ["Bi", "4a", 0.0019, 0.3726, 0.2218], ["O", "4a", 0.2487, 0.5001, 0.9624], ["Se", "4a", 0.0004, 0.7953, 0.205]], "relaxed_in": "r²SCAN", "starting_structure": "a calculated one from the Open Quantum Materials Database"}, "ground_state": {"method": "r²SCAN", "program": "dft", "energy_above_hull_meV_per_atom": 0, "magnetic_order": "none"}, "notes_on_the_results": {"notes": ["Every transition is moved up by 0.42 eV, which without the coupling would make the least direct gap 1.71 eV, as in HSE06. The coupling narrows r²SCAN's least direct gap by 0.30 eV, to 1.00 eV, which the shift makes 1.42 eV. It narrows r²SCAN's band gap by 0.26 eV, and the same change turns the 1.42 eV in HSE06 into 1.16 eV.", "Some polarisation reaches 1 per μm at 1.53 eV, and at 1.80 eV all of them do, a spread of 0.27 eV. By axis, it is first reached at 1.53 eV along a, 1.80 eV along b and 1.56 eV along c.", "Up to 8 eV, the mean ε₂, smoothed by 0.1 eV, has peaks of 12 at 3.4 eV and 11 at 4.8 eV.", "Light of 589 nm lies above the direct gap, so the index there is the real part of a complex one, which we haven't tested and which can change fast with the wavelength. The mean index doesn't rise from 656 nm to 486, where it is 4.18 and 3.77, so it has no Abbe number.", "Sunlight (AM1.5G) offers 41.8 mA/cm² above the band gap of 1.16 eV, of which a film 500 nm thick on a mirror, with no reflection at its front, absorbs 27.7 by direct transitions. With only the radiative loss of a perfect absorber with that gap, a film's efficiency would be 21.9%.", "Without the coupling, by the same functional and shift, absorption would reach 1 per μm at 1.87 eV, which is 0.45 eV above its band gap of 1.42 eV; the spread between polarisations would be 0.47 eV; at 589 nm the absorption would be 2.8 per μm and the index 3.79; a film's efficiency would be 19.2%.", "The remaining notes are on the crystal's structure and ground state.", "The crystal's relaxation began in space group P2_1 with 16 atoms in the primitive cell, and ended within 0.03 Å of the higher symmetry of space group Pca2_1."]}, "run_times": {"this_property": ["r²SCAN single point (16 atoms, 36 k-points): 31 s on 4 vCPUs (Intel Xeon).", "r²SCAN single point (16 atoms, 120 k-points): 23 s on 16 vCPUs (Intel Xeon).", "HSE06 single point with band energies (16 atoms, 75 k-points, bands at 9 k-points): 2.1 min on 16 vCPUs (Intel Xeon).", "r²SCAN+SOC single point with band energies (16 atoms, 36 k-points, with a search for the band edges over many further k-points): 36 s on 16 vCPUs (Intel Xeon).", "r²SCAN+SOC single point with independent-particle optics (16 atoms, 96 k-points, 768-point k-mesh for the optics, 344 bands): 29 min on 16 vCPUs (Intel Xeon).", "r²SCAN single point with independent-particle optics (16 atoms, 96 k-points, 768-point k-mesh for the optics, 172 bands): 7.8 min on 16 vCPUs (Intel Xeon).", "r²SCAN single point with independent-particle optics (16 atoms, 60 k-points, 30-point k-mesh for the optics, 172 bands, k·p interpolation between the k-points): 3.1 min on 4 vCPUs (Intel Xeon).", "Together these used 11 vCPU-hours."]}}